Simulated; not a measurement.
{"formula": "Fe2MnGa", "space_group": "I4mm", "property": "relaxed structure and ground state", "method": {"name": "HSEsol", "program": "dft", "in_general": "The crystal is relaxed with density functional theory in a plane-wave PAW code, using HSEsol, a hybrid of PBEsol with a quarter of exact exchange at short range, with spin. DFT starts from a learned potential's guess (PET-MAD or PET-OMat) where that lies near the starting structure, and from the starting structure too where the guess goes far. A few collinear magnetic orders are tried wherever a moment survives, and the relaxation keeps the starting symmetry unless such an order lowers it. All this is at 0 K, for perfectly ordered crystals, without zero-point energy, spin–orbit coupling, a Hubbard U or long-range dispersion forces. Here r²SCAN relaxes each crystal first and searches its magnetic orders. HSEsol then relaxes it again on a coarser k-mesh, and its energy is corrected to the usual mesh by the change that r²SCAN shows between the two. In HSE06, where we tested it, that leaves an error of about 2 meV per atom in an insulator, and up to 20 in a metal. Where both functionals give a crystal no moments and a gap of over 0.15 eV, and r²SCAN shows that the coarser mesh displaces its structure, that is corrected in the same way.", "caveats": ["In a magnetic alloy or element, HSEsol has several states of the d orbitals, and one of lower symmetry may lie below this one. In our tests in HSE06 one did in four of eight such metals, by 0.04 to 0.21 eV per atom. Opposed spins can themselves lower the symmetry and reach such a state, so the difference between the two orders may be off by as much.", "HSEsol keeps HSE06's screening length, which HSE06's authors chose partly by its agreement with 13 solids' measured band gaps."]}, "notes": ["In a magnetic alloy or element, HSEsol has several states of the d orbitals, and one of lower symmetry may lie below this one. In our tests in HSE06 one did in four of eight such metals, by 0.04 to 0.21 eV per atom. Opposed spins can themselves lower the symmetry and reach such a state, so the difference between the two orders may be off by as much.", "HSEsol began from r²SCAN's result, and ran on a coarser k-mesh. Its energy is corrected to the usual mesh by the change that r²SCAN shows between the two, which in a metal leaves it uncertain by 5 to 20 meV per atom."], "values": {"volume_Å3_per_atom": 13.35, "density_g_per_cm3": 7.35, "formation_energy_eV_per_atom": -0.043, "band_gap_eV": 0.0, "magnetic_order": "antiferromagnetic", "net_spin_moment_μB_per_formula_unit": 0.0, "largest_atomic_spin_moment_μB": 3.96}, "structure": {"cell": {"a": 3.647, "c": 8.028}, "sites": [["Fe", "4b", 0, 0.5, 0], ["Mn", "2a", 0, 0, 0.2493], ["Ga", "2a", 0, 0, 0.7585]], "relaxed_in": "HSEsol", "starting_structure": "a calculated one from the Materials Project", "before_relaxation": {"space_group": "Fm-3m", "cell": {"a": 5.693}, "sites": [["Fe", "8c", 0.25, 0.25, 0.25], ["Mn", "4a", 0, 0, 0], ["Ga", "4b", 0.5, 0.5, 0.5]]}}, "notes_on_the_results": {"notes": ["Relaxed Fe₂MnGa: space group I4mm, 4 atoms in the primitive cell, 13.35 Å³ per atom, 7.35 g/cm³", "The crystal began in space group Fm-3m with 4 atoms in the primitive cell, and lost some of that symmetry.", "Neighbours: Fe has 4 Fe at 2.58 Å, 4 Ga (2 at 2.66 and 2 at 2.76 Å) and 4 Mn (2 at 2.71 and 2 at 2.72 Å) [cuboctahedron]. Mn has 4 Ga at 2.58 Å and 8 Fe (4 at 2.71 and 4 at 2.72 Å) [cuboctahedron]. Ga has 4 Mn at 2.58 Å and 8 Fe (4 at 2.66 and 4 at 2.76 Å) [cuboctahedron]. The shortest Mn–Mn distance is 3.65 Å and Ga–Ga 3.65 Å.", "Formation energy: −0.043 eV per atom, from ferromagnetic bcc Fe (space group Im-3m), antiferromagnetic δ-Mn (space group Im-3m, not its usual form) and α-Ga (space group Cmce).", "Magnetism: antiferromagnetic, with no net moment. Spins are parallel out to 2.58 Å, and opposed in half of the Fe–Mn pairs at 2.71 Å and in none of the Fe–Fe pairs at 3.65 Å. The spins form (001) layers 2.0 Å apart, two up and two down. The moments within atomic spheres, whose radii are about 0.4 of each atom's shortest bond and so grow with it, are Fe ±3.05, Mn ±3.96, Ga ±0.07 μB. r²SCAN searched the magnetic orders from 25 collinear starts, and its best with opposed spins was then relaxed in HSEsol, as were parallel spins. In HSEsol it lies 272 meV per Fe or Mn atom below them, give or take 27 on these k-meshes. In r²SCAN itself, the best order with opposed spins lies 153 meV per Fe or Mn atom below parallel spins.", "r²SCAN had relaxed the crystal to 12.75 Å³ per atom.", "Band gap (HSEsol): none, so it is a metal."]}, "run_times": {"this_calculation": ["The learned potential PET-OMat, first guess at the structure, which DFT may not use (4 atoms): 9 s on 4 vCPUs (AMD EPYC).", "r²SCAN single point, 31 runs: from 4 s (4 atoms, 9×9×9 k-mesh, spin-polarised, light settings) to 22 s (8 atoms, 968 k-points, spin-polarised) on 4 vCPUs (AMD EPYC), summing to 4.2 min.", "r²SCAN relaxation, 2 runs (4 atoms, 9×9×9 k-mesh, spin-polarised): 7 s (5 steps) and 14 s (7 steps) on 4 vCPUs (AMD EPYC).", "r²SCAN relaxation, 5 runs (spin-polarised): from 5 s (8 atoms, 384 k-points, 3 steps) to 15 s (8 atoms, 392 k-points, 15 steps) on 16 vCPUs (AMD EPYC), summing to 53 s.", "r²SCAN single point, 4 runs (8 atoms, spin-polarised, light settings): from 9 s to 46 s (both of those: 256 k-points) on 4 vCPUs (AMD EPYC), summing to 82 s.", "HSEsol single point, 4 runs (spin-polarised): from 72 s (4 atoms, 432 k-points) to 5.3 min (8 atoms, 216 k-points) on 16 vCPUs (Intel Xeon), summing to 12 min.", "HSEsol relaxation, 2 runs (spin-polarised): 4.8 min (4 atoms, 432 k-points, 6 steps) and 9.0 min (8 atoms, 216 k-points, 5 steps) on 16 vCPUs (AMD EPYC).", "Together these used 7.6 vCPU-hours."]}}